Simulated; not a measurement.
{"formula": "La3RuSi3", "space_group": "C2/m", "property": "surface energy and work function", "of": {"face": "(0 1 0)", "termination": "La3RuSi3, with La3RuSi3 at 2.19 Å beneath it as cut"}, "method": {"name": "r²SCAN on a slab", "program": "dft", "known_error": "In our r²SCAN tests on four faces of Fe and Ni, work functions were 0.25 to 1.0 eV too low, and Fe's mean surface energy matched measurement; other magnets' are untested."}, "notes": ["The slab was started in the crystal's magnetic order, and no other was tried at the face.", "The surface stress is rough: in our test on one face of a metal, it went from 0.8 to 1.9 N/m with the mesh and the thickness.", "The cut breaks 21.0 La–Si (3.09 to 3.48 Å), 6.6 La–La (3.77 to 3.93 Å), 5.3 La–Ru (3.22 to 3.52 Å), 2.6 Ru–Si (2.42 Å) and 1.3 Ru–Ru (3.18 Å) bonds per nm², for the two new faces together.", "The slab is bare and stoichiometric. A learned potential (PET-OMat) chose its cut and starting positions, from which r²SCAN relaxed it. A reconstruction may have been missed, and no other thickness was tried.", "The remaining notes are on the crystal's structure and ground state.", "r²SCAN can give a metal moments that are too large, or that the real one lacks, and can choose the wrong order."], "caution": "The crystal's structure or ground state is in some doubt; see the notes after the results.", "structure": {"cell": {"a": 11.555, "b": 4.371, "c": 14.252, "beta": 112.45}, "sites": [["La", "4i", 0.0218, 0, 0.3789], ["La", "4i", 0.104, 0, 0.9202], ["La", "4i", 0.2494, 0, 0.2256], ["Ru", "4i", 0.2598, 0, 0.5836], ["Si", "4i", 0.3369, 0, 0.4516], ["Si", "4i", 0.4013, 0, 0.9245], ["Si", "4i", 0.434, 0, 0.7572]], "relaxed_in": "r²SCAN", "starting_structure": "a calculated one from the Alexandria database", "slab": {"atoms": 140, "thickness_A": 10.9, "surface_cell": {"a": 11.55, "b": 26.35, "gamma": 88.5}}}, "values": {"surface_energy_J_per_m2": 1.37, "work_function_eV": 3.21, "tensile_surface_stress_averaged_over_directions_N_per_m": 1.6, "outer_atoms_move_out_from_slab_middle_A": {"La": 0.09, "Si": {"least": -0.23, "greatest": -0.04}, "Ru": -0.37}}, "ground_state": {"method": "r²SCAN", "program": "dft", "energy_above_hull_meV_per_atom": 44, "magnetic_order": "antiferromagnetic", "kind_of_order_is_decided_in_this_method": false}, "notes_on_the_results": {"notes": ["The remaining notes are on the crystal's structure and ground state.", "The magnetic order is undecided, since the lowest states are too close to rank with confidence."]}, "run_times": {"this_property": ["The learned potential PET-OMat, first guess at the structure, which DFT may not use (28 atoms): 8 s on 4 vCPUs (AMD EPYC).", "The learned potential PET-OMat, screening and relaxations of candidate slabs, 5 runs: from 7 s (at most 96 atoms) to 3.1 min (at most 160 atoms, 3 faces) on 16 vCPUs, summing to 7.7 min.", "r²SCAN relaxation in a fixed cell, 5 runs (28 atoms, spin-polarised, cell with vacuum): from 63 s (36 k-points, 6 steps) to 5.3 min (36 k-points, 7 steps) on 16 vCPUs, summing to 13 min.", "r²SCAN relaxation in a fixed cell (140 atoms, 8 k-points, spin-polarised, cell with vacuum, 8 steps): 16 min on 32 vCPUs (Intel Xeon).", "r²SCAN single point, 7 runs (28 atoms): from 39 s (65 k-points, cell with vacuum) to 5.9 min (65 k-points, spin-polarised, cell with vacuum) on 16 vCPUs, summing to 22 min.", "r²SCAN single point (140 atoms, 15 k-points, spin-polarised, cell with vacuum): 8.8 min on 32 vCPUs (AMD EPYC).", "Together these used 25 vCPU-hours.", "These runs were for 4 cuts of its faces together."]}}